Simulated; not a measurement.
{"material": "amorphous SiO₂/largely crystalline HfO₂ with an oxide layer of 75% Ga and 25% Sn", "family": "dipole layers between amorphous silica and largely crystalline hafnia", "design": {"dopant": "Ga", "codopant": "Sn", "share": 25}, "added_cations_1e14_per_cm2": {"Ga": 5.44, "Sn": 1.81}, "method": "Learned potentials made this structure. NEP89 quenched the two films, and PET-MAD relaxed them, and then, with every mass set to 25 u, melted the middle of the stack at 5000 K, held it at 3200 K for 4.5 ps, cooled it to 1400 K in 9 ps and then to 100 K, and relaxed it. r²SCAN at 500 eV (PAW, Γ point, dipole correction) then relaxed it for up to 12 steps, towards 0.12 eV/Å. Atoms tagged 0 stayed where the potentials put them, and those tagged 2 moved as one body. The undoped stacks' and crystalline oxides' values were calculated beforehand in the DFT code, with the same PAW files. A threshold shift is the vacuum step of a blank, which is the same stack with a layer of HfO₂, less this stack's.", "check_against_measurements": "This method missed its check: for six elements, differences between mean shifts were 0.32 V off, where 0.25 was allowed and predicting no change gives 0.44. That supports a large change's direction, and not its size. The other quantities are unchecked. No measured shift was compared for Ga. No measured shift was compared for Sn.", "limits": "There is no silicon channel, gate metal or fixed charge, and the layer was put at the interface by hand. The potentials have no explicit long-range electrostatics. PET-MAD's energies favour large dipoles more than r²SCAN's do, so it probably exaggerates differences between layers. The slab's free faces can set its gap. The melt's height is fixed by an assumed volume for each oxide, which the added thickness mostly repeats.", "note": "This is one small glass. Its step scatters from glass to glass by 0.6 to 1.2 V, depending on the layer, so only the mean of many is a prediction. A state's shares are as the DFT code divides it among the atoms, and another division would give other shares.", "zero_of_the_shifts": "The blank only adds HfO₂ to HfO₂, which should shift nothing, yet its vacuum step lies 0.26 ± 0.05 V from that of the stack with no layer, for an unknown cause. So the zero of these shifts is unsure by about that much, and those from the blank were mostly more negative than the measured ones.", "threshold_shift_of_all_cells_V": {"mean": 0.078, "standard_error": 0.067, "cells": 119, "mean_from_the_stack_with_no_layer": 0.344}, "left_out_of_the_mean_because": "the gap was under 0.2 eV", "r2SCAN": {"vacuum_step_hafnia_less_silica_eV": -0.948, "slab_gap_eV": 0.016, "highest_filled_state_shares": {"O": 0.91, "Si": 0.0, "Hf": 0.03, "Ga": 0.01, "Sn": 0.05}, "lowest_empty_state_shares": {"O": 0.87, "Si": 0.0, "Hf": 0.02, "Ga": 0.02, "Sn": 0.1}, "threshold_shift_V": -0.028, "largest_force_left_eV_per_angstrom": 0.079, "dopants": {"Ga": {"effective_coordination_number": 4.19, "oxygen_bond_angstrom": 1.874, "share_of_its_oxygens_on_Si": 0.0, "share_of_its_oxygens_on_Hf": 0.9}, "Sn": {"effective_coordination_number": 4.4, "oxygen_bond_angstrom": 2.094, "share_of_its_oxygens_on_Si": 0.0, "share_of_its_oxygens_on_Hf": 0.88}}, "Si_O_Si_bridges": 47, "oxygens_on_one_Si": 2, "O_O_bonds": 0}, "structure_from_the_learned_potentials": {"cell_angstrom": [10.5, 10.5, 29.0], "elements": "O O O O O O Si O Si Si Si O O O O O Si Si Si O O O O O O Si Si Si O O O Si O O O O Si O O O O Si O O O O Si Si O O Si Si O O Si O O O O O Si Si Si Si O O O Si O O O Si O O Hf O O Hf O Hf O O O Hf O Hf O O O O Hf O Hf Hf Hf Hf O O O O O O Hf O O O Hf O Hf O O O O Hf O O Hf Hf O O O Hf O O Hf O Hf O O O Hf Hf O O O Hf Hf O O O O Hf O O O Ga O Ga Ga O Ga O O Ga Sn O O O O O O O O Ga Sn", "tags": "101110011011010001010010011000100001011110010000100011110011111001010101211122122221221112212111211211222111121122221212211221122111221221112221111111111111111111111", "positions_angstrom": [[7.696, 2.548, 9.899], [5.072, 6.774, 6.516], [5.826, 5.621, 9.678], [1.255, 3.653, 14.369], [0.621, 8.373, 12.027], [7.881, 7.636, 6.178], [1.552, 8.604, 6.521], [5.773, 7.986, 10.92], [4.279, 5.18, 9.735], [4.148, 9.952, 6.353], [8.503, 0.002, 11.559], [3.516, 6.195, 10.718], [2.979, 3.093, 6.423], [3.708, 1.937, 12.441], [3.766, 5.393, 8.245], [9.77, 1.144, 8.61], [4.413, 2.364, 6.654], [5.344, 8.307, 12.486], [8.202, 1.289, 9.014], [4.053, 3.703, 10.378], [1.189, 4.68, 8.005], [5.832, 3.13, 6.346], [2.171, 10.404, 12.185], [2.469, 7.542, 7.385], [9.342, 5.638, 5.457], [0.676, 6.829, 11.626], [3.685, 0.4, 11.893], [9.357, 4.074, 5.904], [6.7, 7.83, 8.37], [0.802, 9.751, 7.384], [0.943, 6.615, 10.028], [0.252, 5.694, 8.866], [4.373, 0.968, 5.806], [9.897, 6.681, 7.865], [2.63, 5.498, 5.922], [8.238, 4.137, 11.802], [3.447, 0.871, 8.807], [7.867, 1.364, 12.234], [0.903, 9.761, 9.861], [5.972, 3.075, 11.994], [9.749, 6.17, 12.042], [7.42, 2.819, 6.626], [1.883, 1.278, 8.624], [2.037, 1.67, 15.877], [0.444, 3.66, 5.816], [4.423, 2.023, 8.243], [1.805, 4.212, 6.548], [0.62, 0.262, 8.624], [6.748, 1.446, 16.274], [3.784, 10.035, 7.946], [9.432, 7.019, 6.325], [6.34, 7.835, 6.792], [4.772, 9.863, 12.498], [7.971, 6.578, 10.379], [6.545, 7.078, 9.826], [1.763, 6.079, 12.579], [8.34, 2.939, 5.218], [7.462, 1.465, 7.559], [4.061, 7.371, 12.921], [3.886, 0.516, 10.302], [4.399, 3.312, 11.943], [8.843, 5.349, 10.954], [3.373, 6.06, 12.327], [3.541, 6.37, 6.971], [8.438, 3.956, 7.302], [7.966, 0.008, 9.983], [2.795, 9.296, 5.648], [7.452, 2.755, 11.503], [5.598, 9.187, 6.228], [8.312, 9.045, 12.111], [0.24, 7.899, 5.782], [0.84, 9.859, 11.465], [7.801, 3.141, 21.764], [3.999, 4.836, 20.111], [5.109, 5.353, 18.315], [8.762, 6.194, 17.929], [7.8, 10.142, 21.764], [3.962, 1.387, 22.261], [1.104, 8.748, 19.735], [1.297, 6.636, 23.356], [7.845, 1.389, 23.721], [10.329, 6.638, 21.962], [10.328, 3.138, 21.964], [7.767, 3.032, 19.599], [2.592, 4.887, 23.732], [1.297, 3.136, 23.357], [6.43, 4.557, 16.97], [8.904, 8.296, 20.126], [10.273, 6.953, 14.482], [7.844, 4.888, 23.719], [6.552, 3.136, 23.351], [3.619, 8.366, 20.204], [9.214, 4.887, 22.248], [2.728, 3.394, 19.543], [8.506, 7.91, 13.827], [9.68, 10.005, 19.358], [0.151, 1.387, 23.777], [7.909, 7.002, 15.67], [10.202, 5.193, 16.317], [5.405, 1.386, 23.782], [9.151, 1.418, 20.168], [6.541, 9.449, 16.517], [1.298, 10.136, 23.357], [0.15, 4.888, 23.778], [2.551, 6.64, 21.775], [8.856, 3.416, 18.019], [10.352, 4.752, 18.473], [9.111, 4.904, 20.164], [5.916, 0.52, 17.915], [10.327, 10.136, 21.965], [6.278, 7.126, 18.408], [6.125, 2.088, 19.084], [5.075, 10.136, 21.969], [6.551, 6.635, 23.35], [2.592, 1.39, 23.733], [5.404, 8.385, 23.782], [2.085, 6.935, 19.715], [9.215, 1.387, 22.249], [0.967, 0.476, 18.711], [2.55, 3.141, 21.773], [7.802, 6.64, 21.764], [7.795, 6.556, 19.616], [9.867, 1.341, 16.177], [2.592, 8.389, 23.73], [3.964, 8.386, 22.259], [6.617, 4.854, 19.649], [10.328, 7.463, 16.63], [5.404, 4.886, 23.782], [7.844, 8.388, 23.718], [9.659, 9.186, 17.421], [2.716, 10.103, 19.578], [3.013, 3.489, 15.841], [0.15, 8.385, 23.779], [5.076, 3.136, 21.969], [4.702, 3.093, 15.057], [6.552, 10.135, 23.351], [9.215, 8.386, 22.248], [4.113, 10.27, 18.159], [6.482, 7.941, 13.532], [3.784, 3.748, 17.722], [5.076, 6.636, 21.967], [3.962, 4.886, 22.26], [2.55, 10.143, 21.774], [8.941, 9.525, 14.739], [1.368, 4.894, 19.914], [8.21, 5.103, 16.323], [7.935, 3.927, 14.923], [0.823, 1.573, 17.29], [6.36, 7.654, 16.548], [2.473, 5.467, 15.542], [6.434, 3.186, 15.636], [3.356, 6.555, 18.219], [0.67, 6.641, 18.258], [0.742, 5.362, 14.757], [0.475, 1.731, 14.318], [7.886, 0.093, 18.405], [4.864, 6.741, 16.135], [3.949, 4.62, 12.799], [1.228, 3.215, 18.029], [1.652, 8.07, 16.216], [9.755, 4.763, 9.754], [3.345, 1.503, 20.122], [10.103, 0.355, 11.706], [3.095, 7.02, 16.417], [8.349, 10.489, 16.37]]}, "structure_after_r2SCAN": {"cell_angstrom": [10.5, 10.5, 29.0], "elements": "O O O O O O Si O Si Si Si O O O O O Si Si Si O O O O O O Si Si Si O O O Si O O O O Si O O O O Si O O O O Si Si O O Si Si O O Si O O O O O Si Si Si Si O O O Si O O O Si O O Hf O O Hf O Hf O O O Hf O Hf O O O O Hf O Hf Hf Hf Hf O O O O O O Hf O O O Hf O Hf O O O O Hf O O Hf Hf O O O Hf O O Hf O Hf O O O Hf Hf O O O Hf Hf O O O O Hf O O O Ga O Ga Ga O Ga O O Ga Sn O O O O O O O O Ga Sn", "tags": "101110011011010001010010011000100001011110010000100011110011111001010101211122122221221112212111211211222111121122221212211221122111221221112221111111111111111111111", "positions_angstrom": [[7.682, 2.581, 9.86], [5.072, 6.774, 6.516], [5.838, 5.69, 9.735], [0.864, 4.212, 14.856], [0.554, 8.404, 12.001], [7.881, 7.636, 6.178], [1.552, 8.604, 6.521], [5.832, 8.081, 10.969], [4.285, 5.248, 9.738], [4.148, 9.952, 6.353], [8.554, 0.197, 11.644], [3.523, 6.286, 10.697], [2.979, 3.093, 6.423], [3.626, 2.03, 12.445], [3.766, 5.393, 8.245], [9.77, 1.144, 8.61], [4.413, 2.364, 6.654], [5.31, 8.436, 12.497], [8.202, 1.289, 9.014], [4.007, 3.771, 10.355], [1.189, 4.68, 8.005], [5.832, 3.13, 6.346], [2.177, 10.406, 12.205], [2.469, 7.542, 7.385], [9.342, 5.638, 5.457], [0.681, 6.854, 11.624], [3.649, 0.486, 11.901], [9.357, 4.074, 5.904], [6.7, 7.83, 8.37], [0.802, 9.751, 7.384], [0.95, 6.617, 10.024], [0.252, 5.694, 8.866], [4.373, 0.968, 5.806], [9.897, 6.681, 7.865], [2.63, 5.498, 5.922], [8.096, 4.283, 11.765], [3.447, 0.871, 8.807], [7.96, 1.584, 12.263], [0.875, 9.792, 9.884], [5.906, 3.042, 11.934], [9.83, 6.098, 12.072], [7.42, 2.819, 6.626], [1.883, 1.278, 8.624], [1.722, 2.312, 16.39], [0.444, 3.66, 5.816], [4.423, 2.023, 8.243], [1.805, 4.212, 6.548], [0.62, 0.262, 8.624], [6.469, 2.182, 16.626], [3.784, 10.035, 7.946], [9.432, 7.019, 6.325], [6.34, 7.835, 6.792], [4.772, 9.993, 12.505], [8.022, 6.712, 10.41], [6.57, 7.147, 9.862], [1.792, 6.194, 12.605], [8.34, 2.939, 5.218], [7.462, 1.465, 7.559], [4.05, 7.472, 12.897], [3.871, 0.567, 10.314], [4.351, 3.378, 11.907], [8.853, 5.44, 10.961], [3.379, 6.152, 12.304], [3.541, 6.37, 6.971], [8.438, 3.956, 7.302], [8.009, 0.066, 10.079], [2.795, 9.296, 5.648], [7.41, 2.866, 11.442], [5.598, 9.187, 6.228], [8.263, 9.352, 12.406], [0.24, 7.899, 5.782], [0.836, 9.894, 11.486], [7.422, 4.026, 22.17], [3.624, 5.723, 20.516], [4.728, 6.194, 18.727], [8.428, 7.024, 18.356], [7.421, 11.027, 22.171], [3.583, 2.272, 22.668], [0.745, 9.613, 20.137], [0.917, 7.522, 23.763], [7.465, 2.274, 24.128], [9.949, 7.524, 22.369], [9.948, 4.023, 22.371], [7.397, 3.895, 19.999], [2.212, 5.772, 24.139], [0.918, 4.021, 23.763], [6.087, 5.299, 17.418], [8.548, 9.144, 20.525], [9.941, 7.463, 14.682], [7.465, 5.774, 24.126], [6.172, 4.021, 23.757], [3.237, 9.24, 20.583], [8.835, 5.773, 22.655], [2.367, 4.254, 19.979], [8.242, 8.449, 14.188], [9.374, 10.82, 19.773], [-0.229, 2.272, 24.183], [7.617, 7.695, 16.111], [9.868, 5.968, 16.735], [5.025, 2.271, 24.188], [8.766, 2.285, 20.538], [6.25, 10.172, 16.913], [0.918, 11.021, 23.763], [-0.229, 5.773, 24.185], [2.171, 7.525, 22.181], [8.493, 4.297, 18.377], [10.029, 5.634, 18.9], [8.751, 5.761, 20.56], [5.614, 1.287, 18.276], [9.948, 11.022, 22.372], [5.926, 7.964, 18.827], [5.84, 2.857, 19.427], [4.696, 11.022, 22.376], [6.172, 7.521, 23.756], [2.212, 2.275, 24.14], [5.024, 9.271, 24.188], [1.731, 7.805, 20.113], [8.835, 2.272, 22.656], [0.607, 1.368, 19.143], [2.17, 4.027, 22.18], [7.422, 7.526, 22.17], [7.445, 7.413, 20.037], [9.54, 2.079, 16.466], [2.213, 9.274, 24.137], [3.584, 9.272, 22.666], [6.245, 5.692, 20.039], [9.947, 8.228, 16.959], [5.025, 5.772, 24.188], [7.464, 9.273, 24.125], [9.39, 9.98, 17.829], [2.37, 11.001, 19.983], [2.636, 4.182, 16.362], [-0.23, 9.271, 24.185], [4.696, 4.022, 22.376], [4.316, 3.796, 15.573], [6.172, 11.021, 23.758], [8.836, 9.272, 22.655], [3.79, 11.127, 18.577], [6.348, 8.147, 13.669], [3.445, 4.574, 18.185], [4.696, 7.521, 22.374], [3.583, 5.772, 22.667], [2.17, 11.028, 22.181], [8.686, 10.071, 15.187], [1.014, 5.766, 20.314], [7.896, 5.8, 16.832], [7.518, 4.743, 15.346], [0.384, 2.432, 17.711], [6.064, 8.366, 16.955], [2.115, 6.117, 15.91], [6.058, 3.923, 16.062], [2.973, 7.39, 18.585], [0.328, 7.514, 18.624], [0.374, 5.95, 15.15], [0.356, 2.224, 14.761], [7.603, 0.874, 18.771], [4.539, 7.446, 16.586], [3.968, 4.705, 12.774], [0.9, 4.072, 18.372], [1.277, 8.73, 16.442], [9.717, 4.798, 9.748], [3.003, 2.381, 20.525], [10.164, 0.46, 11.782], [2.727, 7.698, 16.746], [8.05, 11.187, 16.71]]}, "run_times": ["melt and quench of 2 cells with the learned potential PET-MAD, 64 runs (165 atoms): 4,170 to 7,216 s each on 4 vCPUs (AMD EPYC).", "r²SCAN relaxation, 128 runs (165 atoms): 129 to 1,462 s each on 16 vCPUs (AMD EPYC, Intel Xeon).", "HSE06 single point, 4 runs (165 atoms): 573 to 1,313 s each on 16 vCPUs (AMD EPYC, Intel Xeon)."]}